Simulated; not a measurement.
{"formula": "Tl6SI4", "space_group": "P4/mnc", "property": "relaxed structure and ground state", "method": {"name": "BEEF-vdW", "program": "VASP 6.6.1", "in_general": "The crystal is relaxed with density functional theory in VASP, a plane-wave PAW code, using BEEF-vdW, a nonlocal van der Waals functional that was trained on molecules, solids and surfaces, with spin. DFT starts from a learned potential's guess (PET-MAD or PET-OMat) where that lies near the starting structure, and from the starting structure too where the guess goes far. A few collinear magnetic orders are tried wherever a moment survives, and the relaxation keeps the starting symmetry unless such an order lowers it. All this is at 0 K, for perfectly ordered crystals, without zero-point energy, spin–orbit coupling or a Hubbard U. VASP gives the energies, forces and stresses, and our own optimiser moves the atoms and the cell, with the stress corrected for the finite cutoff.", "caveats": ["Spin–orbit coupling, which is left out, may narrow this gap. In our tests on 202 insulators with thallium, pooled over methods from PBE and r²SCAN to hybrids and G₀W₀, it took 0.15 eV off the gap in the median, and up to 1.0."]}, "values": {"volume_Å3_per_atom": 43.9, "density_g_per_cm3": 6.07, "formation_energy_eV_per_atom": -0.658, "band_gap_eV": 2.05, "least_direct_gap_eV": 2.05, "magnetic_order": "none"}, "structure": {"cell": {"a": 9.771, "c": 10.116}, "sites": [["Tl", "4e", 0, 0, 0.2916], ["Tl", "8h", 0.0944, 0.2979, 0], ["S", "2a", 0, 0, 0], ["I", "8g", 0.1732, 0.6732, 0.25]], "relaxed_in": "BEEF-vdW", "starting_structure": "a measured one from the Crystallography Open Database", "before_relaxation": {"space_group": "P4/mnc", "cell": {"a": 9.176, "c": 9.588}, "sites": [["Tl", "4e", 0, 0, 0.2984], ["Tl", "8h", 0.1076, 0.3101, 0], ["S", "2a", 0, 0, 0], ["I", "8g", 0.1623, 0.6623, 0.25]]}}, "measured": ["Measured at an unlisted temperature: a = 9.176 Å and c = 9.588 Å (Nguyen et al., Chemistry of Materials, 2013; COD 4001792). The relaxed volume is 19.6% larger. In the measured cell, the relaxed fractional coordinates put every atom within 0.17 Å of its measured place. One Tl atom's nearest S in the measured crystal lies at 2.86 Å, and in the relaxed one those two lie 2.95 Å apart. Either the calculation or the measurement may be at fault, since published coordinates are often much less sure than the cell."], "notes_on_the_results": {"notes": ["Relaxed Tl₆SI₄: space group P4/mnc, 22 atoms in the primitive cell, 43.90 Å³ per atom, 6.07 g/cm³", "Neighbours: Tl1 has 1 S at 2.95 Å and 4 I at 3.64 Å. Tl2 has 1 S at 3.05 Å and 4 I (2 at 3.61 and 2 at 3.65 Å). S has 6 Tl (2 at 2.95 and 4 at 3.05 Å). I has 6 Tl (2 at 3.61, 2 at 3.64 and 2 at 3.65 Å).", "Formation energy: −0.658 eV per atom, from hcp Tl (space group P6_3/mmc), orthorhombic S₈ (space group Fddd) and solid I₂ (space group Cmce).", "Magnetism: no moments survive from a start with parallel spins.", "Band gap (BEEF-vdW): 2.05 eV, direct, at Γ. Spin–orbit coupling, which is left out, may narrow this gap. In our tests on 202 insulators with thallium, pooled over methods from PBE and r²SCAN to hybrids and G₀W₀, it took 0.15 eV off the gap in the median, and up to 1.0."]}, "run_times": {"this_calculation": ["VASP, BEEF-vdW single point (22 atoms, 8 k-points, spin-polarised, light settings): 3.5 min on 32 vCPUs (AMD EPYC).", "The learned potential PET-OMat, finite-difference Hessian to precondition DFT's relaxation, 2 runs (22 atoms): 11 s each on 4 vCPUs (AMD EPYC).", "VASP, BEEF-vdW relaxation, 2 runs (22 atoms): 18 min (8 k-points, 5 steps) and 18 min (3×3×3 k-mesh, 3 steps) on 32 vCPUs (Intel Xeon).", "VASP, BEEF-vdW single point with band energies (22 atoms, 3×3×3 k-mesh, bands at 33 k-points): 17 min on 32 vCPUs (Intel Xeon).", "Together these used 30 vCPU-hours."]}}